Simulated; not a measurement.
{"formula": "Pb3MnBr8", "space_group": "C222", "property": "band gap", "method": {"name": "HSE06, without phonons or spin–orbit coupling, but for the values that name the coupling", "program": "dft", "known_error": "In our tests on 44 magnetic insulators of 3d metals, HSE06 missed the measured gap, mostly an edge of absorption, by 0.7 eV on average, and was usually too wide."}, "notes": ["The least direct gap is taken within one spin.", "Excitations within a partly filled d shell can absorb light far below this gap.", "That is with the moments along c, and is only an estimate, since a magnet's band edges may be other states in the two methods.", "Coordinates of k are in the reciprocal axes of the conventional cell.", "The remaining notes are on the crystal's structure and ground state.", "r²SCAN+U+rVV10 can choose the wrong magnetic order, or give one to a crystal that really has none."], "caution": "The crystal's structure or ground state is in some doubt; see the notes after the results.", "values": {"band_gap_eV": 2.86, "gap_type": "indirect", "valence_top_at": "Γ", "conduction_bottom_at": "zone-boundary point k = (0, 1, 0)", "least_direct_gap_eV": 2.9, "least_direct_gap_at": "zone-boundary point k = (0, 1, 0)", "band_gap_with_spin_orbit_eV": 2.07, "sizes_of_the_largest_moments_within_atomic_spheres_μB": {"Mn": 4.57}}, "structure": {"cell": {"a": 8.373, "b": 11.845, "c": 8.491}, "sites": [["Pb", "2a", 0, 0, 0], ["Pb", "4k", 0.25, 0.25, 0.746], ["Mn", "2d", 0, 0, 0.5], ["Br", "4g", 0, 0.2565, 0], ["Br", "4h", 0, 0.2276, 0.5], ["Br", "8l", 0.2335, -0.004, 0.7253]], "relaxed_in": "r²SCAN+U+rVV10 (U = 1.7 eV on Mn)", "starting_structure": "a calculated one from the Alexandria database"}, "ground_state": {"method": "r²SCAN+U+rVV10", "program": "dft", "energy_above_hull_meV_per_atom": 60, "band_gap_eV": 2.52, "band_gap_with_spin_orbit_eV": 1.72, "magnetic_order": "ferromagnetic", "kind_of_order_is_decided_in_this_method": false}, "notes_on_the_results": {"notes": ["Both edges belong to the majority spin.", "The gap with spin–orbit coupling is HSE06's, less the 0.79 eV that the coupling takes from the gap in r²SCAN+U+rVV10 on this structure.", "The remaining notes are on the crystal's structure and ground state.", "The magnetic order is undecided, since the lowest states are too close to rank with confidence. The spins lie 7.3 Å or more apart and hardly couple, so they would be paramagnetic at all but the lowest temperatures."]}, "run_times": {"this_property": ["HSE06 single point with band energies (12 atoms, 3×3×3 k-mesh, bands at 3 k-points, spin-polarised): 22 s on 16 vCPUs (AMD EPYC).", "PBEsol+U single point (12 atoms, 8 k-points, spin-polarised): 7 s on 4 vCPUs (Intel Xeon).", "HSE06 single point (12 atoms, 3×3×3 k-mesh, spin-polarised): 32 s on 16 vCPUs (Intel Xeon).", "Together these used 15 vCPU-minutes."]}}